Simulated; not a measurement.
{"formula": "Na5InO4", "space_group": "Pmmn", "property": "band gap", "method": {"name": "HSE06, without phonons or spin–orbit coupling, but for the values that name the coupling", "program": "dft", "known_error": "In our tests on 31 oxides and halides of Zn, Cd, Ga, In, Ge, Sn or Sb, HSE06's gap was nearly always narrower than the measured one, by 0.55 eV on average."}, "notes": ["Coordinates of k are in the reciprocal axes of the conventional cell.", "The remaining notes are on the crystal's structure and ground state.", "A real form can lie above another if it is made at high pressure or temperature. DFT can also misrank two forms, as r²SCAN puts rutile above anatase, and hcp Co above bcc."], "structure": {"origin_choice": 2, "cell": {"a": 7.365, "b": 7.573, "c": 5.453}, "sites": [["Na", "2a", 0.25, 0.25, 0.1967], ["Na", "8g", 0.0101, 0.5554, 0.2557], ["In", "2b", 0.25, 0.75, 0.7794], ["O", "4e", 0.25, 0.5166, 0.9828], ["O", "4f", 0.5119, 0.25, 0.4216]], "relaxed_in": "r²SCAN", "starting_structure": "a calculated one from the Materials Project"}, "values": {"band_gap_eV": 3.31, "gap_type": "direct", "valence_top_at": "Γ", "conduction_bottom_at": "Γ", "least_direct_gap_eV": 3.31, "band_gap_with_spin_orbit_eV": 3.31}, "ground_state": {"method": "r²SCAN", "program": "dft", "energy_above_hull_meV_per_atom": 6, "band_gap_eV": 2.34, "magnetic_order": "none"}, "notes_on_the_results": {"notes": ["The valence bands are as high at a point near k = (0.17, 0, 0), to within 0.01 eV.", "Spin–orbit coupling doesn't change the gap in r²SCAN on this structure, and so is taken not to change HSE06's.", "The remaining notes are on the crystal's structure and ground state.", "The crystal lies 6 meV per atom above another structure of this formula, one from the Materials Project in space group Pbca."]}, "run_times": {"this_property": ["HSE06 single point with band energies (20 atoms, 45 k-points, bands at 8 k-points): 27 s on 16 vCPUs (AMD EPYC).", "r²SCAN+SOC single point with band energies (20 atoms, 45 k-points, with a search for the band edges over many further k-points): 15 s on 16 vCPUs (AMD EPYC).", "Together these used 11 vCPU-minutes.", "Of these, the runs added for a study of the band edges with spin–orbit coupling (methods run: r²SCAN+SOC) used 4.0 vCPU-minutes.", "A calculation may also rest on runs that weren't added for it."]}}